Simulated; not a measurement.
{"step": "cyclo[C(CHCH2)CHCHCHCHCH]* → cyclo[C(CHCH)CHCHCHCHCH]* + H*", "face": "Ru(10-15)", "about": "Part of a network of reactions for the thermal atomic layer deposition of Ru on itself. The slab was cut from the crystal at rev-vdW-DF2's lattice (a = 2.711, c = 4.276 Å), and is 7.2 Å thick, with its lowest 50% of atoms held. It has narrow (0001) terraces, between steps of both close-packed sorts. In rev-vdW-DF2's tests of this slab with Cl, CO and an adatom, a finer k-mesh than the energies' moved an energy of adsorption by up to 0.01 eV (0.6%), a wider cell (where the site was the same) by 0.01 eV (0.6%), and more held layers by 0.13 eV (7.0%), where the percentages are of those energies' mean size.", "method": "Plane-wave PAW DFT in our DFT code. rev-vdW-DF2 made the structures and vibrations, from starts that learned potentials proposed, and r²SCAN+rVV10, optB88-vdW and RPBE are single points on those structures. optB88-vdW is close kin to rev-vdW-DF2, so their agreement shows little, and RPBE has no dispersion, so it binds large fragments too weakly. A star marks what is adsorbed. Each fragment is alone in its cell on a clean face, where a film that grows is crowded and rough. Energies are electronic, with no zero-point energy unless they say so. The slab is Ru80, with its lowest 40 atoms held, in a cell of 1.35 nm² by 22.5 Å, with a dipole correction. Its k-mesh is 2×2 shifted for structures and 3×3 for energies, which are extrapolated from a Gaussian smearing of 0.2 eV. Each energy had a search for lower electronic states. rev-vdW-DF2's also tested for a magnet, and the other methods have spin only where it found one. Wavenumbers are with the slab held still, so by the reduced mass the stretch of a bond to one of its atoms is too low, by up to about half where that atom is much the lighter. Reactants and products are each at their lowest found, and apart, from runs that aren't among those timed here. Free molecules and solids were relaxed in rev-vdW-DF2 too, in cells and meshes of their own, and each method has one cutoff for them and the slab. Atoms count as bonded within 1.22 times the sum of their covalent radii plus 0.1 Å, and hollows of different stacking aren't told apart.", "search": "The learned potential PET-MAD began 18 scans and 40 guesses with the bonds half made, and refined the lowest, which it also tried at 24 other places. Another learned potential climbed from 32 copies of the lowest tops. DFT tried 4 of the lowest paths, and a lower one may exist. Moves between sites and conformers are taken to be faster than the step. One calculator jumped between all these structures, which is the likely cause of any warning on its trajectory's energy.", "known_errors": ["Against 15 barriers of small molecules on Ru, Rh, Ir and NiAl, derived from measurements (three are those of functionals that match molecular beams, one of them RPBE), the mean absolute error was 0.41 eV (46% of the mean size) in rev-vdW-DF2, 0.50 (55%) in r²SCAN+rVV10, 0.35 (39%) in optB88-vdW and 0.16 (18%) in RPBE. On average rev-vdW-DF2 put the 7 from the gas 0.56 eV (77%) too low, the 5 splittings on the surface 0.29 eV (31%) too low and the 3 recombinations 0.28 eV (22%) too high. In rev-vdW-DF2, 29 differences between them of over 0.2 eV (0.87 on average) were 58% off, and 86% had the right sign. So rev-vdW-DF2 missed our pass mark (0.2 eV and 25%, with differences under 50% off and 85% right in sign). RPBE met it. Trends between faces are barely tested. No measured case had a halogen, a precursor or a large ligand, or was on Mo or a silicide.", "A random 162 steps were searched again on PET-MAD alone, about three times as hard and from another seed. In rev-vdW-DF2 its top was over 0.1 eV lower (about 14% of a typical barrier) in 24, and that much higher in 11. Only 10 of the lower ones were converged saddles that lead to the products, and those were at most 0.5 eV lower.", "As a test of the program alone, VASP made r²SCAN+rVV10 single points on the same structures for 1099 steps of smaller fragments without spin. Its barriers differed from our DFT code's by a mean 0.004 eV (0.6% of their mean size), and by at most 0.03."], "outcome": "The top is a saddle that was converged on DFT's forces, with a negative curvature along its mode. DFT relaxations from its two sides gave the structures before and after it. Those could stop at 0.05 eV/Å, so either may be a shelf and no true minimum.", "top_above_the_reactants_eV": {"rev-vdW-DF2": 0.57, "r²SCAN+rVV10": 0.56, "optB88-vdW": 0.72, "RPBE": 0.88, "range": "0.32 eV, 47% of their mean size (0.16 eV without RPBE)"}, "top_above_the_free_molecule_eV": {"rev-vdW-DF2": -3.35, "r²SCAN+rVV10": -3.86, "optB88-vdW": -2.95, "RPBE": -0.97, "range": "2.89 eV, 104% of their mean size (0.91 eV without RPBE)", "signs": "agree"}, "reaction_energy_eV": {"rev-vdW-DF2": -0.14, "r²SCAN+rVV10": -0.2, "optB88-vdW": 0.0, "RPBE": 0.14, "range": "0.34 eV, 283% of their mean size (0.20 eV without RPBE)", "signs": "differ, but only by RPBE's"}, "rates": {"about": "By transition-state theory, at kT/h over the highest in free energy of the top and the two sides, with no tunnelling, diffusion or count of equivalent paths. Where two fragments meet, a constant is per site, and is to be multiplied by both coverages. The adsorbate's atoms vibrate harmonically on a rigid slab, with imaginary modes and those under 50 cm⁻¹ raised to that, which understates the entropy of what is loosely bound.", "°C": [200, 300, 400], "forward": {"rev-vdW-DF2_zero_point_change_to_the_top_eV": -0.18, "rev-vdW-DF2_prefactor_over_the_top_at_300_°C_per_s": "1.9e+12", "log10_rate_constant_per_s": {"rev-vdW-DF2": [8.2, 8.9, 9.5], "r²SCAN+rVV10": [8.2, 9.0, 9.5], "optB88-vdW": [6.5, 7.6, 8.3], "RPBE": [4.8, 6.1, 7.1], "range": [3.4, 2.9, 2.4], "range_without_RPBE": [1.7, 1.4, 1.2]}}, "backward": {"rev-vdW-DF2_zero_point_change_to_the_top_eV": -0.01, "rev-vdW-DF2_prefactor_over_the_top_at_300_°C_per_s": "8.0e+12", "log10_rate_constant_per_s": {"rev-vdW-DF2": [5.5, 6.8, 7.7], "r²SCAN+rVV10": [4.8, 6.3, 7.3], "optB88-vdW": [5.2, 6.6, 7.6], "RPBE": [5.0, 6.4, 7.4], "range": [0.7, 0.5, 0.4], "range_without_RPBE": [0.7, 0.5, 0.4]}}, "from_the_gas": {"about": "Of an ideal gas that is trapped at every collision, and then either leaves or takes this step, on 15 sites a nm².", "collisions_per_site_and_s_at_10_Pa": [7900.0, 7200.0, 6600.0], "log10_chance_per_collision": {"rev-vdW-DF2": [0.0, 0.0, 0.0], "r²SCAN+rVV10": [0.0, 0.0, 0.0], "optB88-vdW": [0.0, 0.0, 0.0], "RPBE": [0.0, 0.0, 0.0], "range": [0.0, 0.0, 0.0], "range_without_RPBE": [0.0, 0.0, 0.0]}}}, "in_rev-vdW-DF2": {"apart": {"cyclo[C(CHCH2)CHCHCHCHCH]*": "C to 1 Ru (×8)", "cyclo[C(CHCH)CHCHCHCHCH]*": "C to 3 Ru; C to 1 Ru (×6)", "H*": "H to 2 Ru"}, "along_the_path": {"before": {"eV_against_the_top_on_the_structures_mesh": -0.56, "parting_C1–H3_Å": 1.11, "bonded": "C to 2 Ru; C to 1 Ru (×6)"}, "top": {"eV_against_the_top_on_the_structures_mesh": 0.0, "parting_C1–H3_Å": 1.64, "bonded": "C to 3 Ru; H to 1 Ru; C to 1 Ru (×6)"}, "after": {"eV_against_the_top_on_the_structures_mesh": -0.55, "parting_C1–H3_Å": 2.83, "bonded": "C to 3 Ru; H to 2 Ru; C to 1 Ru (×6)"}}, "at_the_top": {"bonds_to_the_slab_Å": {"C1–Ru(s)": [2.08, 2.21, 2.37], "H3–Ru(s)": [1.68], "C4–Ru(s)": [2.15], "C7–Ru(s)": [2.15], "C9–Ru(s)": [2.36], "C11–Ru(s)": [2.23], "C13–Ru(s)": [2.4], "C15–Ru(s)": [2.15]}, "own_bonds_Å": {"C1–C4": 1.45, "C4–C6": 1.45, "C6–C7": 1.45, "C7–C9": 1.44, "C9–C11": 1.46, "C11–C13": 1.42, "C6–C15": 1.45, "C13–C15": 1.46}, "bader_charge_e": -0.79, "bader_charges_e": {"C1": -0.32, "C4": -0.12, "C6": -0.05, "C7": -0.12, "C9": -0.13, "C11": -0.1, "C13": -0.1, "C15": -0.11}, "work_function_eV": {"clean": 4.87, "with_it": 4.17}, "d_band_centre_of_the_bonded_atoms_when_clean_eV": -1.45, "largest_move_of_a_slab_atom_Å": 0.14, "wavenumbers_cm-1": "862i 96 116 175 276 293 298 350 419 438 453 475 481 498 554 600 628 737 747 756 766 802 827 850 857 908 953 974 1035 1086 1113 1137 1172 1245 1317 1332 1356 1376 1407 1426 1774 2717 2996 3004 3009 3038 3049 3072", "structure_Å": "C1 0.00 0.00 1.25; H2 -0.06 -0.95 1.85; H3 1.60 -0.01 0.88; C4 -0.56 1.15 1.94; H5 -1.26 0.94 2.76; C6 -0.21 2.55 1.74; C7 -1.20 3.55 2.09; H8 -2.08 3.23 2.67; C9 -0.95 4.95 1.90; H10 -1.59 5.66 2.43; C11 0.40 5.38 1.53; H12 0.72 6.38 1.82; C13 1.38 4.40 1.23; H14 2.43 4.71 1.23; C15 1.10 2.97 1.29; H16 1.95 2.31 1.49; Ru(s) 0.87 -0.06 -0.63; Ru(s) -1.12 -1.68 0.01; Ru(s) -1.50 1.03 0.00; Ru(s) -1.81 3.77 0.04; Ru(s) 0.29 5.34 -0.69; Ru(s) 0.57 2.65 -0.77"}}, "notes": ["No barrier was sought between the gas and its adsorbed state."], "run_times": ["a search for a fragment's poses with the learned potential PET-MAD (96 atoms): 894 s on 16 vCPUs (Intel Xeon).", "a search for a step's saddles with the learned potential PET-MAD (96 atoms): 533 s on 16 vCPUs (Intel Xeon).", "rev-vdW-DF2 search for a saddle and its ends in our DFT code, with the learned potential PET-MAD choosing the steps, 2 runs (96 atoms): 486 to 901 s each on 16 vCPUs (AMD EPYC).", "rev-vdW-DF2 relaxation of a slab in our DFT code (80 atoms): 45 s on 16 vCPUs (AMD EPYC).", "rev-vdW-DF2 single point on a slab in our DFT code, with a search for lower electronic states, 3 runs (80 to 96 atoms): 29 to 937 s each on 16 vCPUs (AMD EPYC, Intel Xeon).", "r²SCAN+rVV10 single point on a slab in our DFT code, with a search for lower electronic states, 2 runs (80 to 96 atoms): 156 to 240 s each on 16 vCPUs (AMD EPYC).", "optB88-vdW single point on a slab in our DFT code, with a search for lower electronic states, 2 runs (80 to 96 atoms): 54 to 101 s each on 16 vCPUs (AMD EPYC, Intel Xeon).", "RPBE single point on a slab in our DFT code, with a search for lower electronic states, 2 runs (80 to 96 atoms): 37 to 70 s each on 16 vCPUs (AMD EPYC, Intel Xeon).", "searches for saddles and their ends with a learned potential, and not DFT (96 atoms): 27 s on one shared H100.", "rev-vdW-DF2 force constants of an adsorbate by finite differences in our DFT code, 3 runs (96 atoms): 738 to 1,488 s each on 16 vCPUs (AMD EPYC, Intel Xeon)."]}